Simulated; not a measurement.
{"formula": "YNi5Si3", "space_group": "Pnma", "property": "Bader charges", "method": {"name": "r²SCAN, with Bader's analysis of the density", "program": "our DFT code", "known_error": "In our tests on over 100 crystals, our DFT code's and VASP's mean charges of an element differed by 0.01 e in the median, and by about 0.3 e at most, in perchlorates, where our DFT code's match a calculation with all the electrons."}, "notes": ["Sites are numbered by element in the order of the structure's list, and are given only where an element's atoms differ by 0.05 e or more.", "A Bader charge is not an oxidation state: in a salt it's usually smaller, and in an alloy it also counts how the atoms share the space.", "Our own script averages the atoms' charges, and gives any maximum of the density on a bond between two like atoms of a non-metal or metalloid to those atoms.", "Electrons between the atoms, as in an electride, count as an atom's unless the density has a maximum there."], "structure": {"cell": {"a": 18.58, "b": 3.766, "c": 6.578}, "sites": [["Y", "4c", 0.1437, 0.25, 0.1231], ["Ni", "4c", 0.0155, 0.25, 0.3858], ["Ni", "4c", 0.1152, 0.25, 0.6446], ["Ni", "4c", 0.2932, 0.25, 0.9311], ["Ni", "4c", 0.3007, 0.25, 0.3143], ["Ni", "4c", 0.4945, 0.25, 0.6348], ["Si", "4c", 0.2372, 0.25, 0.6218], ["Si", "4c", 0.414, 0.25, 0.9217], ["Si", "4c", 0.4264, 0.25, 0.3432]], "relaxed_in": "r²SCAN", "starting_structure": "a calculated one from the Materials Project"}, "values": {"mean_charges_e": {"Y": 1.72, "Ni": -0.42, "Si": 0.13}, "charges_of_unlike_sites_e": {"Ni1": -0.5, "Ni2": -0.25, "Ni3": -0.6, "Ni4": -0.42, "Ni5": -0.33, "Si1": 0.1, "Si2": 0.17, "Si3": 0.11}, "mean_basin_volumes_Å3": {"Y": 13.7, "Ni": 12.5, "Si": 12.9}}, "ground_state": {"method": "r²SCAN", "program": "our DFT code", "energy_above_hull_meV_per_atom": 0, "magnetic_order": "none"}, "run_times": {"this_property": ["Our DFT code, r²SCAN single point with Bader charges (36 atoms, 200 k-points): 1.7 min on 16 vCPUs (AMD EPYC)."]}}